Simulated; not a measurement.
{"formula": "La3FeAl3Ge2", "space_group": "P-62m", "property": "relaxed structure and formation energy", "method": {"name": "r²SCAN", "program": "dft", "known_error": "On magnetic metals in our tests, it missed measured formation enthalpies by 0.08 eV per atom and volumes by 2% on average. Its competing phases and elements may have used any of our builds. Put on one zero, their energies agreed within 0.13 meV per atom in nine of ten, but about one magnetic run in fifty ended in another state."}, "notes": ["A learned potential took the relaxation's first steps, and DFT finished it. No distortion of lower symmetry was looked for, except any that an order of spins or orbitals brings, so the crystal may be unstable against one.", "The hull is built from a list of measured and predicted phases of these elements, in the same method. Most of those were relaxed by a learned potential and then loosely by DFT, which in a few left the potential's cell as it was.", "In our tests the cohesive energies of 22 transition metals missed by 0.4 eV per atom on average, and a compound carries its elements' errors in proportion.", "Our list of phases has no other structure of this formula, so none was compared.", "r²SCAN puts the magnetic metals Cr, Fe and Co too low in energy beside many of their compounds, so one that has been made can seem unstable, most of all where that element is among its competing phases. In our tests, the formation energies of CoSb, Co₂P, Zr₂Co, HfCo₂, FeGe, FeSi and Cr₃Si lay about 0.1 to 0.2 eV per atom above measured ones, but those of Pt's alloys with Cr or Fe (CrPt₃, FePt, FePt₃ and Fe₃Pt) lay about as far below.", "r²SCAN can give a metal moments that are too large, or that the real one lacks, and can choose the wrong order."], "caution": "Some of these results are doubtful; see the notes after them.", "structure": {"cell": {"a": 7.311, "c": 4.377}, "sites": [["La", "3f", 0.4056, 0, 0], ["Fe", "1a", 0, 0, 0], ["Al", "3g", 0.7821, 0, 0.5], ["Ge", "2d", "1/3", "2/3", 0.5]], "relaxed_in": "r²SCAN", "before_relaxation": {"source": "a calculated one from the Alexandria database", "space_group": "P-62m", "cell": {"a": 7.226, "c": 4.397}, "sites": [["La", "3f", 0.3977, 0, 0], ["Fe", "1a", 0, 0, 0], ["Al", "3g", 0.7812, 0, 0.5], ["Ge", "2d", "1/3", "2/3", 0.5]]}}, "values": {"formation_energy_eV_per_atom": -0.622, "energy_above_hull_meV_per_atom": 66, "cohesive_energy_eV_per_atom": 4.51, "band_gap_eV": 0.0, "states_at_fermi_level_per_eV_per_atom": 0.18, "unenhanced_sommerfeld_coefficient_mJ_per_K2_per_mol_of_atoms": 0.42, "density_g_per_cm3": 5.73, "volume_Å3_per_atom": 22.51, "magnetic_order": "antiferromagnetic", "kind_of_order_is_decided_in_this_method": true, "net_moment_μB_per_formula_unit": 0.0, "dimensions_of_bonding": 3, "is_polar": false, "nearest_neighbours_Å": {"Fe–Al": 2.71, "Al–Ge": 2.95, "La–Fe": 2.97}, "neighbours": {"La": "1 Fe at 2.97 Å, 4 Ge at 3.12 Å, 6 Al (4 at 3.38 and 2 at 3.52 Å) and 4 La at 3.85 Å", "Fe": "6 Al at 2.71 Å and 3 La at 2.97 Å", "Al": "2 Fe at 2.71 Å, 2 Al at 2.76 Å, 2 Ge at 2.95 Å and 6 La (4 at 3.38 and 2 at 3.52 Å)", "Ge": "3 Al at 2.95 Å and 6 La at 3.12 Å"}, "lowest_mixture_of_other_formulas": [{"formula": "La3Al2Ge2", "space_group": "Immm", "share_of_atoms": 0.583, "formation_energy_eV_per_atom": -0.808, "structure_is_from": "our own calculations"}, {"formula": "Fe2Al", "space_group": "P-3m1", "share_of_atoms": 0.167, "formation_energy_eV_per_atom": -0.227, "structure_is_from": "Alexandria"}, {"formula": "LaAlGe", "space_group": "I4_1md", "share_of_atoms": 0.167, "formation_energy_eV_per_atom": -0.803, "structure_is_from": "the Materials Project"}, {"formula": "LaAl2", "space_group": "Fd-3m", "share_of_atoms": 0.083, "formation_energy_eV_per_atom": -0.541, "structure_is_from": "the Materials Project"}], "energy_above_that_mixture_meV_per_atom": 66}, "notes_on_the_results": {"notes": ["The states at the Fermi level are averaged over about 0.1 eV. Its bands overlap so little that this average may be what gives it most of them, so they and the Sommerfeld coefficient are only rough.", "The formation energy is relative to double hcp La, ferromagnetic bcc Fe, fcc Al and diamond Ge.", "It has no gap, as the valence and conduction bands overlap, by at least 0.14 eV."]}, "run_times": {"relaxation_and_ground_state": ["The learned potential PET-OMat, first guess at the structure, which DFT may not use (9 atoms): 12 s on 4 vCPUs (AMD EPYC).", "r²SCAN single point, 4 runs (9 atoms, spin-polarised): from 25 s (80 k-points) to 1.9 min (539 k-points) on 4 vCPUs (AMD EPYC), summing to 5.0 min.", "r²SCAN single point (18 atoms, 180 k-points, spin-polarised, light settings): 20 s on 16 vCPUs (AMD EPYC).", "r²SCAN relaxation, with its SCF unconverged (9 atoms, 243 k-points, spin-polarised): 69 s on 16 vCPUs (AMD EPYC).", "r²SCAN relaxation (9 atoms, 243 k-points, spin-polarised, 6 steps): 4.0 min on 16 vCPUs (AMD EPYC).", "r²SCAN single point (9 atoms, 324 k-points, light settings): 12 s on 4 vCPUs (AMD EPYC).", "r²SCAN single point, 3 runs (18 atoms, spin-polarised): from 21 s (294 k-points) to 41 s (180 k-points, light settings) on 16 vCPUs (AMD EPYC), summing to 87 s.", "r²SCAN relaxation (18 atoms, 5×5×5 k-mesh, spin-polarised, 6 steps): 20 s on 16 vCPUs (AMD EPYC).", "r²SCAN single point with band energies, 4 runs (18 atoms, 294 k-points, spin-polarised): from 28 s (bands at 17 k-points) to 59 s (bands at 177 k-points) on 16 vCPUs (AMD EPYC), summing to 2.9 min.", "Together these used 3.1 vCPU-hours."]}}